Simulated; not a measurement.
{"formula": "Ac2BiHO", "space_group": "I-4m2", "property": "optical response and colour of a metal", "method": {"name": "r²SCAN", "program": "dft", "known_error": "In our tests on 21 metals, its reflectance near 633 nm missed the measured one by 4 percentage points in the median, but by 19 to 28 in copper, TiN and AuAl₂, and in an earlier test by 38 in VN."}, "notes": ["The spectrum is that of independent particles, without local fields or spin–orbit coupling. The free electrons' damping isn't calculated, but taken as 0.1 eV. The transitions between bands are smeared by 0.1 eV, and their lifetimes, which would smooth peaks and dips, are left out.", "A reflectance is a flat surface's at normal incidence, and the colour is that of its mirror reflection in daylight. They and ε are means over polarisations. The film is free-standing and has that mean ε, and the sunlight is AM1.5G. The sphere is far smaller than the wavelength, and a value for a range is a mean over photon energy."], "caution": "Some of these results are doubtful; see the notes after them.", "structure": {"cell": {"a": 4.264, "c": 13.431}, "sites": [["Ac", "4e", 0, 0, 0.3515], ["Bi", "2a", 0, 0, 0], ["O", "2c", 0, 0.5, 0.25], ["H", "2d", 0, 0.5, 0.75]], "relaxed_in": "r²SCAN", "starting_structure": "a calculated one from the Alexandria database"}, "values": {"unscreened_plasma_energy_of_free_electrons_eV": null, "polarisation_of_plasmon_and_onset": "none, as they are those of the mean ε", "lowest_plasmon_eV": null, "interband_onset_eV": null, "reflectance_percent": {"450 nm": 36, "550 nm": 40, "633 nm": 36, "650 nm": 36}, "permittivity_at_633_nm": {"ε1": 15, "ε2": 5.0}, "interband_ε2": {"0.5 eV": 1.5, "0.75 eV": 1.1, "1 eV": 1.1, "1.25 eV": 1.3, "1.5 eV": 1.8, "2 eV": 5.3, "3 eV": 9.4, "5 eV": 7.2}, "colour_CIELAB": {"L*": 69, "a*": -4, "b*": 2, "C*": 5}, "sunlight_absorbed_by_an_opaque_piece_percent": 66, "daylight_through_a_10_nm_film_percent": 37, "width_of_hyperbolic_range_eV": 0.0, "absorption_of_a_small_sphere_in_water_um2_per_um3": {"400 to 700 nm": 8.4, "700 to 1350 nm": 0.93}, "mean_interband_ε2_from_800_to_2500_nm": 1.3}, "ground_state": {"method": "r²SCAN", "program": "dft", "energy_above_hull_meV_per_atom": 1, "magnetic_order": "none"}, "notes_on_the_results": {"notes": ["In this method it is a semimetal, whose few free carriers depend on how the Fermi level is smeared. Their plasma energy comes out about 0.2 eV, which is too rough to count as a value, and the plasmon gets none either.", "Up to 8 eV, the mean ε₂ of the transitions between bands has local peaks of 12 at 2.5 eV, 14 at 3.8 eV and 6.5 at 6.2 eV. It is already over 1 at 0.3 eV, the lowest energy that is looked at, so no onset is given.", "Between 0.5 and 5 eV, a small sphere of it in water absorbs with its most prominent peak at 3.09 eV, where its cross-section for each volume is 16 μm² per μm³ and ε is 3.8 + 7.6i for the polarisation that absorbs most. By 5 eV that cross-section has risen further, to 69. The sphere's plasmon needs ε₁ near −3.5 and a small ε₂.", "From 4.65 eV to 5.28 eV, ε₁ is negative for one polarisation and positive for another, and that is the widest of several such stretches. But to count as hyperbolic it has to be larger in size than ε₂ in both, and no such range is 0.05 eV wide. Within that stretch it comes nearest at 4.86 eV, where ε is −1.8 + 8.3i across c and 2.0 + 9.0i along c.", "The remaining notes are on the crystal's structure and ground state.", "The ground state's bands, in r²SCAN, touch or overlap only slightly, and that functional can close a real gap.", "Spin–orbit coupling takes the ground state's density of states at the Fermi level from 0.03 to 0.07 per eV per atom."]}, "run_times": {"this_property": ["r²SCAN single point with independent-particle optics (5 atoms, 512 k-points, 59 empty bands, k·p interpolation between the k-points): 20 min on 4 vCPUs (AMD EPYC)."]}}